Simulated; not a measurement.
{"formula": "Hf4AuC2Sb", "space_group": "P-6m2", "property": "Mössbauer parameters", "of": {"nucleus": "121Sb"}, "method": {"name": "r²SCAN", "program": "dft", "known_error": "In our tests its isomer shifts missed 16 measured ones by 0.5 mm/s on average, and its quadrupole couplings missed 83 measured ones of various elements, three of them Sb's, by 10% in the median."}, "notes": ["The parameters are for atoms at rest. Velocities are for the γ ray of 37.13 keV. The coupling is eQVzz, for the ground level's tabulated quadrupole moment Q of −543 mb (Stone, IAEA, INDC(NDS)-0833, 2021).", "The isomer shift is against InSb, from the density at the nucleus by a straight line that is fitted to the measured shifts of 16 sites. In our tests that line put InSb itself at +0.47 mm/s, and not at zero. How well it ranks similar crystals hasn't been tested.", "Spin–orbit coupling is left out, which can move the gradients at and beside Hf, Au and Sb. In our tests it moved some heavy elements' by next to nothing, and Bi's in Bi₂Se₃ by over half."], "values": {"sites": {"Sb": {"isomer_shift_mm_per_s": 0.32, "quadrupole_coupling_mm_per_s": 9.22, "Vzz_1e21_V_per_m2": -21.0, "asymmetry": 0, "Vzz_axis": "along c"}}}, "structure": {"cell": {"a": 3.339, "c": 13.944}, "sites": [["Hf", "2g", 0, 0, 0.3358], ["Hf", "2h", "1/3", "2/3", 0.158], ["Au", "1a", 0, 0, 0], ["C", "2i", "2/3", "1/3", 0.2485], ["Sb", "1d", "1/3", "2/3", 0.5]], "relaxed_in": "r²SCAN", "starting_structure": "a calculated one from the Open Quantum Materials Database"}, "ground_state": {"method": "r²SCAN", "program": "dft", "energy_above_hull_meV_per_atom": 50, "magnetic_order": "none"}, "notes_on_the_results": {"notes": ["By Löwdin's projections, Sb's valence shell holds 1.55 s and 3.51 p electrons, of which the p orbital along the axis of Vzz holds 1.32 electrons, and the two across it 1.10 each on average. These counts move charge from anions to cations, so they compare only between sites with like neighbours, and to about 0.03 electron. In our tests such counts followed large changes of a gradient, but not always those of about 10%. In a few test crystals an s electron was worth about −19 mm/s of shift, and a p electron +1."]}, "run_times": {"this_property": ["r²SCAN single point with electric field gradients (8 atoms, 3,456 k-points): 26 s on 16 vCPUs (AMD EPYC).", "r²SCAN single point with electric field gradients (8 atoms, 1,805 k-points): 51 s on 4 vCPUs (AMD EPYC).", "r²SCAN single point (8 atoms, 900 k-points): 43 s on 4 vCPUs (AMD EPYC).", "Together these used 13 vCPU-minutes."]}}